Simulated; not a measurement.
{"formula": "NaAsS2", "space_group": "P2_1/c", "property": "formation and cohesive energy", "units": {"formation energy": "eV per atom", "cohesive energy": "eV per atom"}, "notes": ["The measured volume is a single paper's, mostly at room temperature, and other papers' can differ from it by 1 or 2%.", "These energies are for 0 K, without zero-point motion, and without spin–orbit coupling unless their method names it.", "The starting structure is a measured one from the Crystallography Open Database, with 16 atoms in the primitive cell.", "A method without structure_from relaxed the crystal itself. Its time sums all of its runs on this crystal, with any search of magnetic orders. A method with structure_from starts from that ground state, whose runs its time leaves out, and so does one with relaxed_again_from, which then relaxes the crystal by its own method. Runs on elements and free atoms, which many crystals share, are mostly left out too. Machines differ, so like runs' times can differ severalfold. K-points are counted before symmetry."], "caution": "Some of these results are doubtful; see the notes after them.", "calculated": {"the local density approximation": [{"method": "LDA", "program": "our DFT code", "notes": ["Its PAW files were made for PBE, and in tests two programs' LDA formation energies typically differed by 0.01 eV per atom, and by 0.02 in oxides."], "values": {"formation energy": -0.619}, "volume_above_measured_percent": -8.2, "vCPU_hours": 0.19, "longest_run": "Our DFT code, LDA relaxation (16 atoms, 24 k-points, 9 steps): 29 s on 4 vCPUs (Intel Xeon)"}], "GGAs": [{"method": "BLYP", "program": "our DFT code", "caution": "Some of these results are doubtful; see the notes after them.", "values": {"formation energy": -0.651}, "volume_above_measured_percent": 16.8, "vCPU_hours": 0.19, "longest_run": "Our DFT code, BLYP relaxation (16 atoms, 24 k-points, 8 steps): 32 s on 4 vCPUs (Intel Xeon)"}, {"method": "PBE", "program": "VASP 6.6.1", "values": {"formation energy": -0.612}, "volume_above_measured_percent": 7.7}, {"method": "PBE", "program": "our DFT code", "values": {"formation energy": -0.614}, "volume_above_measured_percent": 7.7, "vCPU_hours": 0.16, "longest_run": "Our DFT code, PBE relaxation (16 atoms, 24 k-points, 7 steps): 27 s on 4 vCPUs (Intel Xeon)"}, {"method": "PBEsol", "program": "our DFT code", "values": {"formation energy": -0.602}, "volume_above_measured_percent": -1.5, "vCPU_hours": 0.2, "longest_run": "Our DFT code, PBEsol relaxation (16 atoms, 24 k-points, 9 steps): 29 s on 4 vCPUs (Intel Xeon)"}, {"method": "PBEsol", "program": "VASP 6.6.1", "values": {"formation energy": -0.6}, "volume_above_measured_percent": -1.1}, {"method": "revPBE", "program": "our DFT code", "caution": "Some of these results are doubtful; see the notes after them.", "values": {"formation energy": -0.577}, "volume_above_measured_percent": 17.5, "vCPU_hours": 0.19, "longest_run": "Our DFT code, revPBE relaxation (16 atoms, 24 k-points, 9 steps): 36 s on 4 vCPUs (Intel Xeon)"}, {"method": "RPBE", "program": "our DFT code", "caution": "Some of these results are doubtful; see the notes after them.", "values": {"formation energy": -0.577}, "volume_above_measured_percent": 19.4, "vCPU_hours": 0.23, "longest_run": "Our DFT code, RPBE relaxation (16 atoms, 24 k-points, 9 steps): 33 s on 4 vCPUs (Intel Xeon)"}], "GGAs with dispersion forces": [{"method": "BEEF-vdW", "program": "VASP 6.6.1", "values": {"formation energy": -0.65}, "volume_above_measured_percent": 8.2}, {"method": "optB86b-vdW", "program": "VASP 6.6.1", "values": {"formation energy": -0.656}, "volume_above_measured_percent": -0.1}, {"method": "optB88-vdW", "program": "VASP 6.6.1", "values": {"formation energy": -0.691}, "volume_above_measured_percent": 1.1}, {"method": "PBE+D3", "program": "our DFT code", "values": {"formation energy": -0.646}, "volume_above_measured_percent": -4.2, "vCPU_hours": 0.21, "longest_run": "Our DFT code, PBE+D3 relaxation (16 atoms, 24 k-points, 9 steps): 32 s on 4 vCPUs (Intel Xeon)"}, {"method": "rev-vdW-DF2", "program": "VASP 6.6.1", "values": {"formation energy": -0.65}, "volume_above_measured_percent": 0.5}, {"method": "revPBE+D3", "program": "our DFT code", "values": {"formation energy": -0.669}, "volume_above_measured_percent": -7.8, "vCPU_hours": 0.24, "longest_run": "Our DFT code, revPBE+D3 relaxation (16 atoms, 24 k-points, 9 steps): 31 s on 4 vCPUs (Intel Xeon)"}, {"method": "rVV10", "program": "VASP 6.6.1", "values": {"formation energy": -0.662}, "volume_above_measured_percent": 1.0}, {"method": "vdW-DF-cx", "program": "VASP 6.6.1", "values": {"formation energy": -0.636}, "volume_above_measured_percent": -0.7}, {"method": "vdW-DF2", "program": "VASP 6.6.1", "values": {"formation energy": -0.727}, "volume_above_measured_percent": 9.9}, {"method": "vdW-DF3-opt2", "program": "VASP 6.6.1", "values": {"formation energy": -0.648}, "volume_above_measured_percent": -0.9}], "meta-GGAs": [{"method": "LAK", "program": "VASP 6.6.1", "values": {"formation energy": -0.743}, "volume_above_measured_percent": 3.8}, {"method": "MS2", "program": "VASP 6.6.1", "values": {"formation energy": -0.687}, "volume_above_measured_percent": 1.8}, {"method": "OFR2", "program": "VASP 6.6.1", "notes": ["In our tests this functional took one or more elements, which it isn't run on, to energies that seem too low by over 0.1 eV per atom. A compound could do the same."], "values": {"formation energy": -0.645}, "volume_above_measured_percent": -1.4}, {"method": "revTPSS", "program": "VASP 6.6.1", "notes": ["In our tests this functional took one or more elements, which it isn't run on, to energies that seem too low by over 0.1 eV per atom. A compound could do the same."], "values": {"formation energy": -0.642}, "volume_above_measured_percent": 3.5}, {"method": "r²SCAN", "program": "our DFT code", "values": {"formation energy": -0.716, "cohesive energy": 3.18}, "volume_above_measured_percent": 2.9, "vCPU_hours": 0.28, "longest_run": "Our DFT code, r²SCAN single point (16 atoms, 24 k-points, spin-polarised): 28 s on 4 vCPUs (Intel Xeon)", "notes_on_the_results": {"notes": ["Its formation energy is from bcc Na (space group Im-3m), black As (space group Cmce, not its usual form) and orthorhombic S₈ (space group Fddd)."]}}, {"method": "r²SCAN", "program": "VASP 6.6.1", "values": {"formation energy": -0.723, "cohesive energy": 3.17}, "volume_above_measured_percent": 2.5, "notes_on_the_results": {"notes": ["Its formation energy is from bcc Na (space group Im-3m), black As (space group Cmce, not its usual form) and orthorhombic S₈ (space group Fddd)."]}}, {"method": "r²SCAN", "program": "ABINIT 10.8.3", "values": {"formation energy": -0.718}, "volume_above_measured_percent": 3.4, "notes_on_the_results": {"notes": ["Its formation energy is from bcc Na (space group Im-3m), black As (space group Cmce, not its usual form) and orthorhombic S₈ (space group Fddd)."]}}, {"method": "r²SCAN+D3", "program": "our DFT code", "values": {"formation energy": -0.731}, "volume_above_measured_percent": -2.1, "vCPU_hours": 0.27, "longest_run": "Our DFT code, r²SCAN+D3 single point (16 atoms, 24 k-points, spin-polarised): 27 s on 4 vCPUs (Intel Xeon)"}, {"method": "r²SCAN+D4", "program": "our DFT code", "values": {"formation energy": -0.716}, "volume_above_measured_percent": -0.2, "vCPU_hours": 0.32, "longest_run": "Our DFT code, r²SCAN+D4 single point (16 atoms, 24 k-points, spin-polarised): 32 s on 4 vCPUs (Intel Xeon)"}, {"method": "r²SCAN+rVV10", "program": "our DFT code", "values": {"formation energy": -0.718, "cohesive energy": 3.3}, "volume_above_measured_percent": -1.3, "vCPU_hours": 0.31, "longest_run": "Our DFT code, r²SCAN+rVV10 single point (16 atoms, 24 k-points, spin-polarised): 31 s on 4 vCPUs (Intel Xeon)"}, {"method": "r²SCAN-L", "program": "VASP 6.6.1", "notes": ["In our tests this functional took one or more elements, which it isn't run on, to energies that seem too low by over 0.1 eV per atom. A compound could do the same."], "values": {"formation energy": -0.706}, "volume_above_measured_percent": 1.9}, {"method": "SCAN", "program": "VASP 6.6.1", "values": {"formation energy": -0.736}, "volume_above_measured_percent": 1.0}], "hybrid functionals": [{"method": "B3LYP", "program": "our DFT code", "caution": "Some of these results are doubtful; see the notes after them.", "values": {"formation energy": -0.701}, "volume_above_measured_percent": 12.5, "vCPU_hours": 1.7, "longest_run": "Our DFT code, B3LYP relaxation (16 atoms, 16 k-points, 9 steps): 3.2 min on 16 vCPUs (Intel Xeon)"}, {"method": "HSE06", "program": "our DFT code", "values": {"formation energy": -0.658}, "volume_above_measured_percent": 5.6, "vCPU_hours": 0.65, "longest_run": "Our DFT code, HSE06 relaxation (16 atoms, 16 k-points, 8 steps): 60 s on 16 vCPUs (Intel Xeon)"}, {"method": "HSE06", "program": "VASP 6.6.1", "values": {"formation energy": -0.652}, "volume_above_measured_percent": 5.2}, {"method": "HSE06+D3", "program": "our DFT code", "values": {"formation energy": -0.702}, "volume_above_measured_percent": -7.3, "vCPU_hours": 0.72, "longest_run": "Our DFT code, HSE06+D3 relaxation (16 atoms, 16 k-points, 8 steps): 38 s on 16 vCPUs (AMD EPYC)"}, {"method": "HSEsol", "program": "our DFT code", "values": {"formation energy": -0.666}, "volume_above_measured_percent": -1.1, "vCPU_hours": 3.0, "longest_run": "Our DFT code, HSEsol relaxation (16 atoms, 16 k-points, 8 steps): 8.1 min on 16 vCPUs (Intel Xeon)"}, {"method": "PBE0", "program": "our DFT code", "values": {"formation energy": -0.665}, "volume_above_measured_percent": 5.3, "vCPU_hours": 1.5, "longest_run": "Our DFT code, PBE0 relaxation (16 atoms, 16 k-points, 8 steps): 3.9 min on 16 vCPUs (Intel Xeon)"}, {"method": "r²SCAN0", "program": "our DFT code", "values": {"formation energy": -0.73}, "volume_above_measured_percent": 2.0, "vCPU_hours": 1.1, "longest_run": "Our DFT code, r²SCAN0 relaxation (16 atoms, 16 k-points, 8 steps): 2.2 min on 16 vCPUs (Intel Xeon)"}, {"method": "r²SCANh", "program": "our DFT code", "values": {"formation energy": -0.722}, "volume_above_measured_percent": 2.6, "vCPU_hours": 0.65, "longest_run": "Our DFT code, r²SCANh single point with band energies (16 atoms, 24 k-points, bands at 2 k-points): 48 s on 16 vCPUs (Intel Xeon)"}]}, "without_a_value": [{"methods": ["AM05 in VASP"], "why": "It ran, and gave no value of this that we count. Its report says: Elemental S couldn't be calculated in AM05, so there is no formation energy."}], "notes_on_the_results": {"notes_on_several_methods": [{"methods": ["BLYP", "revPBE", "RPBE", "B3LYP"], "note": "Its relaxation moved far from the starting structure, so its bonding may differ from the real crystal's."}]}}